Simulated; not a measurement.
{"formula": "La7Ni2Te2", "space_group": "Imm2", "property": "relaxed structure and formation energy", "method": {"name": "r²SCAN", "program": "dft", "known_error": "On alloys and other crystals with few anions or none in our tests, it missed measured formation enthalpies by 0.05 eV per atom and volumes by 1.5% on average. Its competing phases and elements may have used any of our builds. Put on one zero, their energies agreed within 0.13 meV per atom in nine of ten, but about one magnetic run in fifty ended in another state."}, "notes": ["A learned potential took the relaxation's first steps, and DFT finished it. No distortion of lower symmetry was looked for, except any that an order of spins or orbitals brings, so the crystal may be unstable against one.", "The values with spin–orbit coupling rest on a further run, with no atom moved and the spins started along c. All the others leave it out.", "The hull is built from a list of measured and predicted phases of these elements, in the same method. Most of those were relaxed by a learned potential and then loosely by DFT, which in a few left the potential's cell as it was.", "In our tests the cohesive energies of 22 transition metals missed by 0.4 eV per atom on average, and a compound carries its elements' errors in proportion.", "The states at the Fermi level are averaged over about 0.1 eV.", "A label such as La1 counts that element's sites, in the structure's order.", "Our list of phases has no other structure of this formula, so none was compared.", "r²SCAN can give a metal moments that are too large, or that the real one lacks, and can choose the wrong order."], "caution": "Some of these results are doubtful; see the notes after them.", "structure": {"cell": {"a": 4.052, "b": 16.582, "c": 10.178}, "sites": [["La", "2a", 0, 0, 0], ["La", "4d", 0, 0.131, 0.4156], ["La", "4d", 0, 0.3143, 0.607], ["La", "4d", 0, 0.3506, 0.2628], ["Ni", "4d", 0, 0.2399, 0.9283], ["Te", "2a", 0, 0, 0.6691], ["Te", "2b", 0, 0.5, 0.7588]], "relaxed_in": "r²SCAN", "before_relaxation": {"source": "a guess, made by putting other elements into another crystal's structure, and relaxing or resizing it with learned potentials", "space_group": "Imm2", "cell": {"a": 4.037, "b": 16.621, "c": 10.172}, "sites": [["La", "2a", 0, 0, 0], ["La", "4d", 0, 0.1342, 0.4136], ["La", "4d", 0, 0.3182, 0.6033], ["La", "4d", 0, 0.3524, 0.262], ["Ni", "4d", 0, 0.24, 0.9137], ["Te", "2a", 0, 0, 0.6668], ["Te", "2b", 0, 0.5, 0.7606]]}}, "values": {"formation_energy_eV_per_atom": -0.73, "energy_above_hull_meV_per_atom": 59, "cohesive_energy_eV_per_atom": 4.49, "band_gap_eV": 0.0, "states_at_fermi_level_per_eV_per_atom": 0.84, "unenhanced_sommerfeld_coefficient_mJ_per_K2_per_mol_of_atoms": 1.99, "density_g_per_cm3": 6.53, "volume_Å3_per_atom": 31.08, "magnetic_order": "ferrimagnetic", "kind_of_order_is_decided_in_this_method": false, "net_moment_μB_per_formula_unit": 0.03, "formation_energy_with_spin_orbit_eV_per_atom": -0.729, "band_gap_with_spin_orbit_eV": 0.0, "states_at_fermi_level_with_spin_orbit_per_eV_per_atom": 0.82, "dimensions_of_bonding": 3, "is_polar": true, "nearest_neighbours_Å": {"La–Ni": 2.87, "La–Te": 3.32}, "neighbours": {"La1": "3 Te (2 at 3.32 and 1 at 3.37 Å), 10 La (4 at 3.84, 4 at 4.01 and 2 at 4.05 Å) and 2 Ni at 4.04 Å", "La2": "2 Ni at 2.95 Å (87° apart), 3 Te at 3.37 Å and 8 La at 3.61 to 4.08 Å", "La3": "3 Ni (2 at 2.87 and 1 at 3.49 Å, the nearest two 90° apart), 1 Te at 3.45 Å and 8 La at 3.56 to 3.85 Å", "La4": "3 Ni (2 at 3.03 and 1 at 3.87 Å), 2 Te at 3.34 Å and 10 La at 3.56 to 4.08 Å", "Ni": "8 La (6 at 2.87 to 3.03 and 2 at 3.49 to 3.87 Å)", "Te1": "7 La (4 at 3.34 and 3 at 3.37 Å)", "Te2": "8 La (2 at 3.32, 4 at 3.37 and 2 at 3.45 Å)"}, "lowest_mixture_of_other_formulas": [{"formula": "La7Ni3", "space_group": "P6_3mc", "share_of_atoms": 0.455, "formation_energy_eV_per_atom": -0.2, "structure_is_from": "the Materials Project"}, {"formula": "LaTe", "space_group": "Fm-3m", "share_of_atoms": 0.364, "formation_energy_eV_per_atom": -1.836, "structure_is_from": "the Materials Project"}, {"formula": "La3Ni", "space_group": "Pnma", "share_of_atoms": 0.182, "formation_energy_eV_per_atom": -0.167, "structure_is_from": "the Materials Project"}], "energy_above_that_mixture_meV_per_atom": 59}, "notes_on_the_results": {"notes": ["A rougher run with slight opposed spins ended close enough in energy to parallel spins that those may not be the lowest, so the kind of order isn't decided.", "Through its 1 to 3 Te, each La shares a face with 0 to 1 La, edges with 0 to 2 La, and corners with 7 to 16 La (La–Te–La 69 to 147°). That count leaves out Ni.", "The formation energy is relative to double hcp La, ferromagnetic fcc Ni and trigonal Te."]}, "run_times": {"relaxation_and_ground_state": ["The learned potential PET-OMat, first guess at the structure, which DFT may not use (11 atoms): 8 s on 4 vCPUs (Intel Xeon).", "r²SCAN single point, 2 runs (11 atoms): 73 s (40 k-points, spin-polarised) and 89 s (135 k-points, light settings) on 4 vCPUs.", "r²SCAN single point, 9 runs: from 25 s (11 atoms, 288 k-points) to 5.5 min (22 atoms, 80 k-points, spin-polarised, light settings) on 16 vCPUs (AMD EPYC), summing to 13 min.", "r²SCAN relaxation, 2 runs (11 atoms): 29 s (135 k-points, 6 steps) and 51 s (144 k-points, spin-polarised, 5 steps) on 16 vCPUs (AMD EPYC).", "r²SCAN single point with band energies (11 atoms, 288 k-points, bands at 123 k-points, spin-polarised): 2.3 min on 16 vCPUs (AMD EPYC).", "r²SCAN single point with density of states (11 atoms, 81 k-points, 648-point k-mesh for the density of states, spin-polarised): 59 s on 16 vCPUs (AMD EPYC).", "r²SCAN+SOC single point with density of states (11 atoms, 81 k-points, 648-point k-mesh for the density of states): 3.4 min on 16 vCPUs (AMD EPYC).", "Together these used 5.7 vCPU-hours."]}}